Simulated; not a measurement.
{"formula": "Mn2RuSi", "space_group": "F-43m", "property": "Mössbauer parameters", "of": {"nucleus": "99Ru"}, "method": {"name": "r²SCAN", "program": "dft", "known_error": "In our tests its isomer shifts missed 11 measured ones by 0.06 mm/s on average, of a range of 1.9."}, "notes": ["The parameters are for atoms at rest. Velocities are for the γ ray of 89.4 keV. The coupling is eQVzz, for the excited level's tabulated quadrupole moment Q of +231 mb (Stone, IAEA, INDC(NDS)-0833, 2021).", "The hyperfine field rests on the calculated magnetic order, leaves out its orbital and dipolar parts, which can be as large, and isn't given as a value. In our tests on two oxides, with parallel spins, it was 0.9 and 2.9 times the measured one.", "The isomer shift is against Ru metal, from the density at the nucleus by a straight line that is fitted to the measured shifts of 11 sites. Four of those are complex ions, which we calculated in salts of our own choice. We haven't compared this nucleus's calculated couplings with measured ones.", "The gradients are those of the magnetic state, whose order, uneven filling of the orbitals or slight distortion can give a site a gradient or an asymmetry that the structure's symmetry forbids.", "The remaining notes are on the crystal's structure and ground state.", "r²SCAN can give a metal moments that are too large, or that the real one lacks, and can choose the wrong order.", "r²SCAN's large moments on Mn made several metals' volumes over 5% too large in our tests."], "caution": "The crystal's structure or ground state is in some doubt; see the notes after the results.", "structure": {"cell": {"a": 5.88}, "sites": [["Mn", "4a", 0, 0, 0], ["Mn", "4c", 0.25, 0.25, 0.25], ["Ru", "4b", 0.5, 0.5, 0.5], ["Si", "4d", 0.75, 0.75, 0.75]], "relaxed_in": "r²SCAN", "starting_structure": "a calculated one from the Materials Project"}, "values": {"sites": {"Ru": {"isomer_shift_mm_per_s": -0.29, "quadrupole_coupling_mm_per_s": 0.05, "Vzz_1e21_V_per_m2": 0.59, "asymmetry": 0, "Vzz_axis": "along ⟨111⟩ (along its bonds to Mn and Si)", "contact_hyperfine_field_T": null}}}, "ground_state": {"method": "r²SCAN", "program": "dft", "energy_above_hull_meV_per_atom": 58, "magnetic_order": "antiferromagnetic"}, "notes_on_the_results": {"notes": ["At Ru the calculation gives a contact hyperfine field of size 12.9 T.", "By Löwdin's projections, Ru's d orbitals hold 7.62 electrons, and dxy + dx²−y² − (dxz + dyz)/2 − dz² is −0.02, with z along the axis of Vzz. These counts move charge from anions to cations, so they compare only between sites with like neighbours, and to about 0.03 electron. A positive imbalance makes Vzz more positive, but uneven p orbitals, which aren't counted, often outweigh it.", "The structure's symmetry would allow no gradient at Ru, but the magnetic order, or a distortion too slight to be shown, breaks that symmetry.", "The remaining notes are on the crystal's structure and ground state.", "In its magnetic order, a distortion strains the crystal by up to 0.6% and shifts atoms by up to 0.04 Å, which is averaged out in the structure that is given."]}, "run_times": {"this_property": ["r²SCAN single point with electric field gradients, 2 runs (8 atoms, spin-polarised): 26 s (2,048 k-points) and 55 s (4,000 k-points) on 16 vCPUs (AMD EPYC).", "r²SCAN single point (8 atoms, 864 k-points, spin-polarised): 63 s on 4 vCPUs (AMD EPYC).", "Together these used 26 vCPU-minutes."]}}